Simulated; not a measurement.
{"formula": "Tl4Nb2O7", "space_group": "P-3m1", "property": "refractive index and optical absorption", "method": {"name": "r²SCAN+rVV10 by independent particles, moved to HSE06's gap, without excitons, local fields, phonons or spin–orbit coupling", "program": "dft", "known_error": "In our tests on 54 crystals with direct gaps over 1.2 eV, it missed the refractive index measured below the gap by 3% on average, while Abbe numbers were about a quarter too high, and absorption near the edge was often only half the measured."}, "notes": ["Local fields would lower the index and the absorption most for light polarised perpendicular to its layers. In our tests on four layered semiconductors, that index less the one within the layers was 0.2 to 0.6 too high, so a large birefringence may be half the real one, and a small one many times too small or of the wrong sign. If p, d or f levels of Tl form a band edge, spin–orbit coupling mixes them, which can brighten a weak or forbidden transition, though not one that parity forbids, and can shrink the spread between polarisations.", "The onsets share the error of HSE06's gap. In our tests on 25 oxides of early transition metals to which it gave 2 to 4 eV, HSE06 missed the measured gap, mostly an edge of absorption, by 0.4 eV on average, and was usually too wide.", "Coordinates of k are in the reciprocal axes of the conventional cell.", "The remaining notes are on the crystal's structure and ground state.", "The gap in r²SCAN+rVV10 is typically 20 to 30% too narrow, by our tests."], "caution": "Some of these results are doubtful; see the notes after them.", "values": {"refractive_index_at_long_wavelengths": 2.18, "electronic_permittivity": 4.76, "refractive_index_at_589_nm": 2.27, "refractive_index_at_589_nm_by_polarisation": {"across c": 2.31, "along c": 2.19}, "birefringence_at_long_wavelengths": 0.094, "birefringence_at_589_nm": 0.114, "abbe_number": 18, "onset_of_direct_absorption_at_1_per_μm_eV": 3.93, "onset_above_band_gap_eV": 0.89, "onset_of_direct_absorption_at_10_per_μm_eV": 4.2, "direct_absorption_at_589_nm_per_μm": 0, "efficiency_of_an_ideal_solar_cell_0.5_μm_thick_by_direct_absorption_percent": 0.3}, "structure": {"cell": {"a": 6.131, "c": 7.877}, "sites": [["Tl", "2d", "1/3", "2/3", 0.1034], ["Tl", "2d", "1/3", "2/3", 0.5726], ["Nb", "2c", 0, 0, 0.2443], ["O", "1a", 0, 0, 0], ["O", "6i", 0.1636, 0.8364, 0.3161]], "relaxed_in": "r²SCAN+rVV10", "starting_structure": "a calculated one, made by putting other elements into a structure from the Materials Project or the Crystallography Open Database and relaxing it with the learned potential PET-OMat"}, "ground_state": {"method": "r²SCAN+rVV10", "program": "dft", "energy_above_hull_meV_per_atom": 47, "magnetic_order": "none"}, "notes_on_the_results": {"notes": ["Every transition is moved up by 0.58 eV, which makes the least direct gap 3.50 eV, as in HSE06. The band gap in HSE06 is 3.04 eV, and without phonons nothing is absorbed between the two.", "The transition across r²SCAN+rVV10's least direct gap, at a point near k = (0.36, 0.28, 0), is weak: its Kane energy 2|p|²/m is 0.05 eV, as a mean over polarisations (0.08 across c and 0.00 along c). The first transition at that point whose mean Kane energy is 1 eV or more lies 0.88 eV higher.", "Direct absorption that is under 1 per μm, but can still matter in a thick piece, begins at the least direct gap of 3.50 eV.", "Some polarisation reaches 1 per μm at 3.90 eV, and at 4.44 eV all of them do, a spread of 0.54 eV. By axis, it is first reached at 3.90 eV across c and 4.44 eV along c.", "Up to 11 eV, the mean ε₂, smoothed by 0.1 eV, has peaks of 4.6 at 4.8 eV and 7.0 at 5.6 eV.", "Sunlight (AM1.5G) offers 1.6 mA/cm² above the band gap of 3.04 eV, of which a film 500 nm thick on a mirror, with no reflection at its front, absorbs 0.1 by direct transitions. With only the radiative loss of a perfect absorber with that gap, a film's efficiency would be 0.3%. With so indirect a gap a real film also absorbs with a phonon's help, as silicon does, and could be far more efficient.", "Spin–orbit coupling, which is left out, narrows the least direct gap by 0.08 eV, and may move the onsets by as much."]}, "run_times": {"this_property": ["HSE06 single point with band energies (13 atoms, 36 k-points, bands at 3 k-points): 17 s on 16 vCPUs (AMD EPYC).", "r²SCAN+rVV10 single point with independent-particle optics (13 atoms, 100 k-points, 120 bands, k·p interpolation between the k-points): 73 s on 4 vCPUs (Intel Xeon).", "r²SCAN+rVV10 single point with independent-particle optics (13 atoms, 100 k-points, 1 k-point for the optics, 34 empty bands): 27 s on 4 vCPUs (Intel Xeon).", "Together these used 11 vCPU-minutes."]}}